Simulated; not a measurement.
{"formula": "ZrTaCr", "space_group": "Imma", "property": "altermagnetism and spin splitting", "method": {"name": "r²SCAN", "program": "The DFT code and BoltzTraP2 26.3.1", "known_error": "Its classing of a given order agreed with a second analysis for all 137 antiferromagnets in our tests, and r²SCAN overstated the largest splitting by 40% in the one metal that we set against photoemission (Yang et al., arXiv:2405.12575)."}, "notes": ["The remaining notes are on the crystal's structure and ground state.", "r²SCAN puts the magnetic metals Cr, Fe and Co too low in energy beside many of their compounds, so one that has been made can seem unstable, most of all where that element is among its competing phases.", "r²SCAN can give a metal moments that are too large, or that the real one lacks, and can choose the wrong order."], "values": {"is_altermagnet": true, "largest_spin_moment_within_a_sphere_μB": 2.41, "wave_type": "d", "mean_splitting_in_the_top_1_eV_of_filled_states_eV": 0.159, "mean_splitting_in_the_bottom_1_eV_of_empty_states_eV": 0.14, "largest_splitting_in_those_filled_states_eV": 0.876, "largest_spin_polarisation_of_a_current_percent": 27, "is_clearly_below_other_sorts_of_order": null, "best_other_order_less_best_altermagnet_meV_per_magnetic_atom": 20}, "structure": {"cell": {"a": 5.283, "b": 5.545, "c": 7.52}, "sites": [["Zr", "4e", 0, 0.25, 0.6252], ["Ta", "4a", 0, 0, 0], ["Cr", "4c", 0.25, 0.25, 0.25]], "relaxed_in": "r²SCAN", "starting_structure": "a guess, made by putting other elements into a known structure and scaling its cell"}, "ground_state": {"method": "r²SCAN", "program": "dft", "energy_above_hull_meV_per_atom": 81, "magnetic_order": "antiferromagnetic"}, "notes_on_the_results": {"notes": ["In the calculated order, spins are opposed in all of the Cr–Cr pairs at 2.64 Å. The real crystal's pattern can be another.", "It is an altermagnet, of d-wave type. No translation or inversion takes one spin's atoms to the other's, but a twofold rotation does. So the two spins' bands are split, with a sign that changes across two surfaces through Γ. Of the orders that were searched, the best that isn't an altermagnet lies 21 meV per Cr higher. That compares the best order of each sort on the structure and k-points of the search's rougher runs, and so leaves out what each gains by relaxing. An order that alternates from cell to cell is no altermagnet. For each of the 4 distinct ways to double the cell, the one that is most like this order was also run, with no atom moved from this order's own relaxed structure. The lowest of those, which alternates across the (001) planes, lies 20 meV per Cr higher. The energy that is given for the best other order counts the lowest of the doubled cells too.", "The splittings leave out spin–orbit coupling, and are between each band and the same band of the other spin at its k-point. A mean splitting is over a mesh of 1,009 k-points that is skewed to keep off the planes where symmetry allows no splitting. The largest splitting found in the top 1 eV of the filled states is 0.88 eV, between −1.45 and −0.57 eV from the Fermi level, at a point near k = (0.27, 0.01, 0.67). Bands are paired in order of energy, which understates a splitting where they cross. By BoltzTraP2, at 300 K and with one relaxation time for both spins, a current is polarised by up to 27%, one way roughly along [3 0 2] and the other way roughly along [3 0 −2]. Here k is in the reciprocal axes of the conventional cell."]}, "run_times": {"this_property": ["r²SCAN single point with band energies (6 atoms, 800 k-points, bands at 504 k-points, spin-polarised): 25 s on 16 vCPUs (AMD EPYC).", "BoltzTraP2, band interpolation and Boltzmann transport for one spin (6 atoms, 7 bands, 531 irreducible k-points): 4 s on 16 vCPUs (AMD EPYC).", "r²SCAN single point (6 atoms, 384 k-points, spin-polarised): 29 s on 4 vCPUs (AMD EPYC).", "r²SCAN single point, 4 runs (12 atoms, 192 k-points, spin-polarised): 14 to 27 s each on 16 vCPUs (AMD EPYC), summing to 85 s.", "Together these used 32 vCPU-minutes."]}}